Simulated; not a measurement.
{"formula": "BaIrGa3", "space_group": "P-1", "property": "orbital make-up of the electronic states", "method": {"name": "r²SCAN, with Löwdin's projections of the states", "program": "our DFT code", "known_error": "In our tests on 61 crystals, our DFT code and VASP agreed within 0.05 eV on a centre and 1 point on a share nine times in ten, but another choice of orbitals often changes a share by 10 to 60% of itself, and typically moves a centre by 0.1 eV, or by 0.3 for an early metal's d and 0.7 for a metal's p."}, "notes": ["Our DFT code projects the states on free atoms' orbitals, made orthogonal by Löwdin's method, and our own script averages over energy, so counts and shares are approximate.", "A shell's centre is the mean energy of the middle 80% of its filled states, over all its element's atoms, and its marks are the means around their 10% and 90% points. Its count includes its share of the bonds, so a formally empty shell has one too.", "Energies are from the Fermi level, and states are counted down to −12 eV, or −17 for Ba 5p, Ga 4s and Ga 4p. A shell may have gaps between its marks, so its centre is a mean and needn't be a level. Weight in a distant band can pull a mark far out, and the centre too.", "Densities of states are of both spins, and are converged to about 5%, except beside narrow peaks and in dips. Those at the Fermi level are averaged over about 0.1 eV, so beside a steep edge they take in its tail.", "The rest of the states lies in shells that aren't named, such as most elements' outer s, or in no orbital, as between the atoms. Most metals' empty p shells aren't projected on, so their neighbours' counts and shares take in part of that weight.", "The empty d shell of Ba is projected on for the shares, and not for the counts.", "The d shell of Ba is wide enough to take in part of the neighbours' states, so its weight at the Fermi level can be too high.", "These states are calculated without spin–orbit coupling, which would split Ba 5p and Ir 5d."], "caution": "The crystal's structure or ground state is in some doubt; see the notes after the results.", "structure": {"cell": {"a": 4.92, "b": 6.915, "c": 7.47, "alpha": 76.52, "beta": 77.75, "gamma": 89.2}, "sites": [["Ba", "2i", 0.3774, 0.1738, 0.2658], ["Ir", "2i", 0.0826, 0.6961, 0.2029], ["Ga", "1a", 0, 0, 0], ["Ga", "1c", 0, 0.5, 0], ["Ga", "2i", 0.1991, 0.5953, 0.5382], ["Ga", "2i", 0.4331, 0.3092, 0.7596]], "relaxed_in": "r²SCAN", "starting_structure": "a calculated one from the Alexandria database"}, "values": {"filled_shells": {"Ba 5p": {"electrons_per_atom": 5.9, "centre_eV": -14.08, "lower_mark_eV": -14.3, "upper_mark_eV": -13.7}, "Ir 5d": {"electrons_per_atom": 8.1, "centre_eV": -3.18, "lower_mark_eV": -5.2, "upper_mark_eV": -1.5}, "Ga 4s": {"electrons_per_atom": 1.2, "centre_eV": -6.56, "lower_mark_eV": -9.4, "upper_mark_eV": -2.3}, "Ga 4p": {"electrons_per_atom": 2.3, "centre_eV": -3.21, "lower_mark_eV": -8.2, "upper_mark_eV": -0.6}}, "states_at_the_fermi_level_per_eV_per_atom": 0.21, "mean_states_per_eV_per_atom_in_ranges_from_the_fermi_level": {"−1.5 to 0 eV": 0.45, "−0.3 to 0 eV": 0.23, "0 to 0.3 eV": 0.22, "0 to 1.5 eV": 0.43}, "shares_at_the_fermi_level_percent": {"Ga 4p": 39, "Ba 5d": 29, "Ir 5d": 21, "Ga 4s": 5, "the rest": 7}, "states_at_the_fermi_level_per_eV_per_atom_of_its_element": {"Ba 5d": 0.3, "Ir 5d": 0.21, "Ga 4s": 0.016, "Ga 4p": 0.13}}, "ground_state": {"method": "r²SCAN", "program": "our DFT code", "energy_above_hull_meV_per_atom": 45, "magnetic_order": "none"}, "notes_on_the_results": {"notes": ["Within 1.5 eV of the Fermi level the density of states, per eV and atom and averaged over about 0.1 eV, is highest (0.61) at −1.15 eV. It stays above half of that from −1.88 to −0.23 eV, which reaches beyond those 1.5 eV. Within 1.5 eV of the Fermi level it is lowest (0.18) at −0.05 eV.", "The remaining notes are on the crystal's structure and ground state.", "Another structure of this formula, one from OQMD in space group Imma, lies 45 meV per atom below the crystal."]}, "run_times": {"this_property": ["Our DFT code, r²SCAN single point with density of states, 2 runs (10 atoms, 240 k-points, 1,400-point k-mesh for the density of states): 1.7 to 2.4 min each on 16 vCPUs (Intel Xeon).", "Of these, the runs added for the analysis of the shells (methods run: r²SCAN) used 38 vCPU-minutes.", "Of these, the runs added for the analysis of the Fermi level (methods run: r²SCAN) used 27 vCPU-minutes.", "A calculation may also rest on runs that weren't added for it."]}}